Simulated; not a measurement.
{"property": "formation energy and charge levels of a defect in a 2D semiconductor or insulator", "host": "monolayer GeSe (puckered)", "formula": "GeSe", "defect": "Si on a site of Se", "symbol": "Si_Se", "series": ["Atoms on a site of Se, in monolayer GeSe, with what is put in changing", "Monolayers with Si on the site of an anion, with the host changing"], "method": "Plane-wave PAW DFT in our DFT code, on a free-standing monolayer that repeats only in its plane, with no symmetry and no vibrations. r²SCAN+rVV10 made 90 rough relaxations in a cell of 48 sites at one k-point, from different sites, remade bonds, random moves and net spins, and from the lowest neutral shapes among 120 relaxations in a learned potential. The search had no starts from the learned potential PET-MAD. In 3,051 other cases its starts gave a neutral form over 0.1 eV (4% of a typical gap) below the other first starts' in 1.0%, and such a form of another defect in 2.4%. That test covered only neutral states. r²SCAN+rVV10 relaxed the lowest few at each charge in the main cell of 100 sites at Γ, and HSE06, which has no dispersion here, relaxed the lowest few of those, and each charge's shape at the next. r²SCAN+rVV10 also tried HSE06's lowest. rev-vdW-DF2 relaxed only r²SCAN+rVV10's lowest, or failing that HSE06's. Each of these three functionals has its own lattice, which is held. Forces were brought under 0.025 eV/Å. The charges from −2 to +2 were tried. The screened hybrid is a single point on HSE06's structure. It is r²SCAN with a share of exact exchange that follows the sheet's calculated screening, from 8% at short range to 100% at long range. Spin–orbit coupling is only in the values that name it, which are single points with any moment along the normal. Each listed charge's lowest state in the main cell was tested by our DFT code's search for lower electronic states. A charged cell is corrected to a lone defect by our own form of the dielectric-slab correction (after Komsa and others, Phys. Rev. X 4, 031044), with r²SCAN+rVV10's static polarisabilities and the far atoms' potentials.", "lab_check_and_known_error": "This kind missed its lab check for levels, sites and ionisation energies, and passed it for the type of doping. The levels were measured by tunnelling in Mo and W dichalcogenides on substrates, while these sheets are free, and are themselves uncertain by 0.1 to 0.35 eV. With spin–orbit shifts added, HSE06's one-electron levels missed 21 measured depths by 0.30 eV on average (14% of the gap, against a mark of 10%), mostly by being shallower, and ordered 87% of clearly different pairs rightly. Its charge transition levels missed 12 by 0.29 eV (15%), the screened hybrid's by 0.27 (14%), and both ordered only 55% rightly. HSE06 had the measured type of doping in 24 of 26 cases, and the site, shape or spin in 10 of 14, some of them measured on thicker crystals, and two hosts' ionisation energies missed by 3% on average. Before doubtful measurements were set aside those were 25 of 29, 10 of 15 and, for three hosts, 6%. No formation energy was checked against a measurement. In r²SCAN+rVV10, and mostly in Mo and W dichalcogenides, a cell about twice as large moved formation energies and levels by 0.02 eV on average (under 1% of the mean energy or gap), though a shallow carrier's can move by 0.2. In that functional VASP repeated 49 formation energies to 0.02 eV on average (0.7% of their mean size), and 99 levels to under 0.01 eV (0.3% of the gap). In 59 cases from across this kind, a search with three times the starts found an HSE06 state that was over 0.1 eV lower (4% of a typical gap) at 10 of 195 charges, by up to 0.85 eV, though at none in a Mo or W dichalcogenide.", "definitions": "A defect counts as named while its guests stay near their sites and no other atom leaves its own by most of a bond. Other defects of the same atoms, such as swaps, weren't searched in full. Charge transition levels are thermodynamic, between the lowest shapes and spins found at each charge, and include the weakly screened energy of charging a sheet in vacuum. Of the band gaps, only the screened hybrid's and G₀W₀'s have that energy too, so a level just beyond another method's edge (a negative depth) can be inside a free sheet's gap. The screened hybrid's depths can be a few tenths of an eV too large, as its gap is mostly wider than G₀W₀'s and lacks spin–orbit coupling. A substrate or a dielectric would narrow the gap, and make donors and acceptors shallower. A carrier spreads over the cell if its mean weight on the outer half of the atoms is over 60% of that on all. A charge that is only such a carrier isn't counted, and a method that doesn't hold a charge has no value for its levels. A defect that is positive at mid-gap acts as a donor, and one that is negative as an acceptor, while a neutral one may still be a deep trap. There two charges are given where a level lies within 0.1 eV, and a neutral defect's spread carrier counts as given up. The screening length is 2π times the in-plane polarisability. One-electron levels are Kohn–Sham eigenvalues above that method's valence band, aligned by the far atoms with no charge correction. They're among the ten bands on either side of the last filled one, less those that spread over the cell. Without spin or spin–orbit coupling each holds two electrons. HSE06's solid reservoirs have r²SCAN+rVV10's cells, which are scaled to its own minimum unless they hold layers, chains or molecules. In a limit that is rich in one of the host's elements, the monolayer sets the other's, and no further compound is considered. A method in which the monolayer is unstable against its elements has no such limits. Heights count from the bent sheet, and nearest atoms are in Å from the defect's middle, with z along the normal. Moments are Hirshfeld's. A small v is a vacancy.", "notes": ["In HSE06 and r²SCAN+rVV10 neutral Si_Se is metastable, since the same atoms are lower as another defect, which is described at the end. No barrier between them was calculated, and no other neutral value is of that form.", "Si_Se(+2) is counted, in r²SCAN+rVV10 and the runs that start from it, with another shape. There: One Si lies 0.75 Å inwards and 0.57 Å sideways from a site of Se, with 1 Se at 2.41 Å and 3 Ge at 2.44 (×2) and 2.52 Å. Of the host's atoms, these have drawn apart: Ge–Se from 2.56 to 3.14 Å. The sheet bends by 0.4 Å across the cell.", "Si_Se(+2) fits the model of its charge poorly, so its correction is less sure.", "Si_Se(0) is counted, in r²SCAN+rVV10 and the runs that start from it, with another shape. There: One Si lies 0.41 Å inwards and 0.17 Å sideways from a site of Se, with 3 Ge at 2.44 and 2.50 (×2) Å. The sheet bends by 0.4 Å across the cell.", "Si_Se(-2) fits the model of its charge poorly, so its correction is less sure.", "Si_Se(-2) ended with another shape in rev-vdW-DF2 than it started with.", "In HSE06 the charge +1 is stable over less than 0.15 eV, which is within the method's error.", "In HSE06 the charge -2 is stable over less than 0.15 eV, which is within the method's error."], "host_values": {"lattice_constants_Å": {"HSE06": [3.798, 4.605], "r²SCAN+rVV10": [3.765, 4.633], "rev-vdW-DF2": [3.96, 4.285]}, "bonds_in_HSE06_Å": {"Ge–Se": [2.52, 2.57]}, "band_gap_eV": {"HSE06": 1.91, "screened hybrid": 2.65, "r²SCAN+rVV10": 1.61, "rev-vdW-DF2": 1.19, "r²SCAN+rVV10 with spin–orbit coupling": 1.57, "G₀W₀ from r²SCAN, on HSE06's structure": 2.65}, "valence_band_from_the_vacuum_eV": {"HSE06": -5.12, "screened hybrid": -5.51, "r²SCAN+rVV10": -4.99, "rev-vdW-DF2": -4.71, "r²SCAN+rVV10 with spin–orbit coupling": -4.97}, "static_screening_length_in_r²SCAN+rVV10_Å": 46.0, "carriers_trapped_by_the_perfect_sheet": {"about": "In the same cells and methods, the sheet with no defect was searched for a pair of holes or of electrons that traps itself, from joined atoms and broken bonds, and in HSE06 for a single carrier, from a few distortions. A positive depth means that they are lower trapped than in the band, and a negative one that the state is metastable. No barrier to trapping was calculated, and none of this was checked against a measurement.", "states": [{"carriers": "an electron", "structure_in_HSE06": "No bond is made or broken. The largest moment is 0.23 μB, on Ge.", "transition": "(0/-1)", "below_the_conduction_band_eV": {"HSE06": -0.34, "screened hybrid": 0.04}}, {"carriers": "two electrons", "structure_in_HSE06": "Of the host's atoms, these have drawn together: Ge–Ge from 3.94 to 2.61 Å, Ge–Se from 3.45 to 2.61 Å and Ge–Se from 3.45 to 2.74 Å. Of the host's atoms, these have drawn apart: Ge–Se from 2.57 to 3.12 Å, Ge–Se from 2.57 to 3.16 Å and Ge–Se from 2.57 to 3.47 Å. The sheet bends by 0.3 Å across the cell.", "transition": "(0/-2)", "below_the_conduction_band_eV": {"HSE06": -0.17, "screened hybrid": 0.22, "r²SCAN+rVV10": -0.33}}]}, "formation_energy_eV_per_formula_unit": {"HSE06": -0.36, "r²SCAN+rVV10": -0.17, "rev-vdW-DF2": -0.29}}, "formation_energy_when_neutral_eV": {"caution": "Some of these results are doubtful; see the notes after them.", "from diamond-structure Si and solid Se (P3_121)": {"HSE06": 2.57, "r²SCAN+rVV10": 2.49, "rev-vdW-DF2": 2.43}, "on the two limits": "They are lower bounds, since a guest's own compounds with the host's elements may form first, which can raise them by several eV.", "Ge-rich, with Si from diamond-structure Si": {"HSE06": 2.21, "r²SCAN+rVV10": 2.32, "rev-vdW-DF2": 2.14}, "Se-rich, with Si from diamond-structure Si": {"HSE06": 2.57, "r²SCAN+rVV10": 2.49, "rev-vdW-DF2": 2.43}, "notes_on_the_results": {"caution": ["At the charge 0, r²SCAN+rVV10 has another shape or spin than HSE06, and rev-vdW-DF2 starts from that. At the charge 0 the same atoms were 0.4 eV lower as another defect, in HSE06, which isn't counted."]}}, "charge_with_the_Fermi_level_at_mid_gap": {"HSE06": "0", "screened hybrid": "0 or -1", "r²SCAN+rVV10": "0", "rev-vdW-DF2": "0 or -1"}, "charges_stable_within_the_gap": {"HSE06": [1, 0, -1, -2], "screened hybrid": [1, 0, -1, -2]}, "charge_transition_levels": [{"transition": "(+2/+1)", "caution": "Some of these results are doubtful; see the notes after them.", "from_the_vacuum_eV": {"HSE06": -5.6, "screened hybrid": -5.76, "r²SCAN+rVV10": -5.66, "r²SCAN+rVV10 with spin–orbit coupling": -5.65}, "above_the_valence_band_eV": {"HSE06": -0.48, "screened hybrid": -0.25, "r²SCAN+rVV10": -0.67, "r²SCAN+rVV10 with spin–orbit coupling": -0.68}, "below_the_conduction_band_eV": {"HSE06": 2.39, "screened hybrid": 2.9, "r²SCAN+rVV10": 2.27, "r²SCAN+rVV10 with spin–orbit coupling": 2.25}, "notes_on_the_results": {"caution": ["The defect overlaps its images, so this value depends on the cell's size. In r²SCAN+rVV10 it moves by -0.20 eV from Γ to the zone's boundary. At the charge +2, r²SCAN+rVV10 has another shape or spin than HSE06, and rev-vdW-DF2 starts from that."]}}, {"transition": "(+1/0)", "caution": "Some of these results are doubtful; see the notes after them.", "from_the_vacuum_eV": {"HSE06": -5.05, "screened hybrid": -5.11, "r²SCAN+rVV10": -5.13, "r²SCAN+rVV10 with spin–orbit coupling": -5.13}, "above_the_valence_band_eV": {"HSE06": 0.07, "screened hybrid": 0.4, "r²SCAN+rVV10": -0.15, "r²SCAN+rVV10 with spin–orbit coupling": -0.16}, "below_the_conduction_band_eV": {"HSE06": 1.84, "screened hybrid": 2.25, "r²SCAN+rVV10": 1.75, "r²SCAN+rVV10 with spin–orbit coupling": 1.73}, "notes_on_the_results": {"caution": ["At the charge 0, r²SCAN+rVV10 has another shape or spin than HSE06, and rev-vdW-DF2 starts from that. At the charge 0 the same atoms were 0.4 eV lower as another defect, in HSE06, which isn't counted."]}}, {"transition": "(0/-1)", "caution": "Some of these results are doubtful; see the notes after them.", "from_the_vacuum_eV": {"HSE06": -3.97, "screened hybrid": -4.1, "r²SCAN+rVV10": -4.02, "rev-vdW-DF2": -4.07, "r²SCAN+rVV10 with spin–orbit coupling": -4.01}, "above_the_valence_band_eV": {"HSE06": 1.15, "screened hybrid": 1.42, "r²SCAN+rVV10": 0.97, "rev-vdW-DF2": 0.64, "r²SCAN+rVV10 with spin–orbit coupling": 0.96}, "below_the_conduction_band_eV": {"HSE06": 0.76, "screened hybrid": 1.24, "r²SCAN+rVV10": 0.63, "rev-vdW-DF2": 0.55, "r²SCAN+rVV10 with spin–orbit coupling": 0.61}, "notes_on_the_results": {"caution": ["At the charge 0, r²SCAN+rVV10 has another shape or spin than HSE06, and rev-vdW-DF2 starts from that. At the charge 0 the same atoms were 0.4 eV lower as another defect, in HSE06, which isn't counted."]}}, {"transition": "(-1/-2)", "from_the_vacuum_eV": {"HSE06": -3.27, "screened hybrid": -3.28, "r²SCAN+rVV10": -3.23, "rev-vdW-DF2": -3.52, "r²SCAN+rVV10 with spin–orbit coupling": -3.23}, "above_the_valence_band_eV": {"HSE06": 1.84, "screened hybrid": 2.23, "r²SCAN+rVV10": 1.76, "rev-vdW-DF2": 1.19, "r²SCAN+rVV10 with spin–orbit coupling": 1.74}, "below_the_conduction_band_eV": {"HSE06": 0.07, "screened hybrid": 0.42, "r²SCAN+rVV10": -0.15, "rev-vdW-DF2": 0.0, "r²SCAN+rVV10 with spin–orbit coupling": -0.17}}], "agreement_of_the_methods": "HSE06, r²SCAN+rVV10 and rev-vdW-DF2 agree on the sign of the formation energy from the elements, and span 0.14 eV, or 5% of the largest. HSE06, screened hybrid, r²SCAN+rVV10 and rev-vdW-DF2 agree on its charge at mid-gap, though a level lies close to there. From the vacuum, the 3 functionals' (+2/+1) levels span 0.16 eV, or 8% of HSE06's gap. From the vacuum, the 3 functionals' (+1/0) levels span 0.08 eV, or 4% of HSE06's gap. From the vacuum, the 4 functionals' (0/-1) levels span 0.13 eV, or 7% of HSE06's gap. From the vacuum, the 4 functionals' (-1/-2) levels span 0.29 eV, or 15% of HSE06's gap.", "states": [{"charge": 2, "method": "HSE06", "net_spin_μB": 0, "structure": "One Ge lies 0.64 Å outwards and 0.85 Å sideways from a site of Ge, with 2 Se at 2.50 and 2.63 Å and 1 Si at 2.52 Å. From it, that site's other neighbours are 1 Se at 3.29 Å. One Si lies 1.11 Å inwards and 0.77 Å sideways from a site of Se, with 2 Se at 2.37 and 2.46 Å and 2 Ge at 2.47 and 2.52 Å. From it, that site's other neighbours are 1 Ge at 2.84 Å. Those two sites are 2.53 Å apart. The sheet bends by 0.4 Å across the cell.", "Bader_charges_e": ["Ge +0.57", "Si +0.54"], "one_electron_levels_in_the_gap_eV": {"HSE06": ["1.19: empty, 62% on Ge, 29% on Se, 9% on Si", "1.67: empty, 59% on Ge, 31% on Se, 10% on Si", "1.85: empty, 68% on Ge, 28% on Se"], "r²SCAN+rVV10 with spin–orbit coupling": ["0.31 (×2): empty", "1.22 (×2): empty"]}, "charge_correction_eV": 2.27, "nearest_atoms": ["Ge 0.65 0.01 -2.02", "Si -0.71 0.02 0.10", "Ge 1.70 1.37 0.75", "Se -1.83 -1.82 -0.88", "Se -1.81 2.03 -0.80", "Ge -1.90 1.42 1.75", "Se 2.13 -1.98 -1.66", "Se 1.98 2.22 -1.52", "Ge 1.88 -2.62 0.83", "Ge -1.83 -2.95 1.46", "Ge -3.99 -0.39 -1.02", "Se -3.96 0.02 1.49", "Ge 4.16 -0.42 -1.52", "Se 3.83 0.07 0.96"], "next_states_found": [{"higher_by_eV": {"HSE06": 0.08}, "net_spin_μB": 0, "structure": "One Si lies 0.73 Å inwards and 0.57 Å sideways from a site of Se, with 1 Se at 2.38 Å and 3 Ge at 2.42, 2.46 and 2.56 Å. Of the host's atoms, these have drawn apart: Ge–Se from 2.57 to 3.34 Å. The sheet bends by 0.5 Å across the cell."}]}, {"charge": 1, "method": "HSE06", "net_spin_μB": 1, "structure": "One Si lies 0.73 Å inwards and 0.48 Å sideways from a site of Se, with 1 Se at 2.43 Å and 3 Ge at 2.44, 2.47 and 2.51 Å. Of the host's atoms, these have drawn apart: Ge–Se from 2.57 to 3.17 Å. The sheet bends by 0.3 Å across the cell.", "largest_moments_μB": ["Ge 0.35", "Si 0.14", "Ge 0.10", "Se 0.06"], "Bader_charges_e": ["Si +0.24"], "one_electron_levels_in_the_gap_eV": {"HSE06": ["1.59: up, empty, 63% on Ge, 29% on Se, 8% on Si", "0.79: down, empty, 54% on Ge, 32% on Se, 15% on Si", "1.61: down, empty, 64% on Ge, 29% on Se, 7% on Si"], "r²SCAN+rVV10 with spin–orbit coupling": ["0.36: empty", "1.20 (×2): empty"]}, "charge_correction_eV": 0.56, "nearest_atoms": ["Si 0.00 0.00 0.25", "Se 1.29 1.70 -0.91", "Ge 1.71 1.11 1.59", "Ge -2.05 1.32 0.63", "Ge -0.27 -1.22 -1.93", "Ge -2.12 -3.22 1.00", "Ge 1.57 -3.20 1.01", "Se -3.94 -0.29 0.84", "Se 1.69 -2.78 -1.47", "Se -2.27 2.22 -1.62", "Se 3.59 -0.49 1.07"], "next_states_found": [{"higher_by_eV": {"HSE06": 0.21}, "net_spin_μB": 1, "structure": "One Si lies 0.36 Å inwards from a site of Se, with 3 Ge at 2.43 and 2.49 (×2) Å. The sheet bends by 0.4 Å across the cell."}, {"higher_by_eV": {"HSE06": 0.28}, "net_spin_μB": 1, "structure": "One Si lies 0.51 Å inwards and 0.67 Å sideways from a site of Se, with 1 Se at 2.44 Å and 3 Ge at 2.53, 2.58 and 2.70 Å. Around a taken site of Se, Ge–Ge has closed from 3.94 to 3.13 Å. The sheet bends by 0.3 Å across the cell."}]}, {"charge": 0, "method": "HSE06", "net_spin_μB": 0, "structure": "One Si lies 0.67 Å inwards and 0.32 Å sideways from a site of Se, with 3 Ge at 2.43, 2.48 and 2.53 Å and 1 Se at 2.59 Å. The sheet bends by 0.3 Å across the cell.", "Bader_charges_e": ["Si +0.01"], "one_electron_levels_in_the_gap_eV": {"HSE06": ["0.11: filled, 47% on Se, 44% on Ge, 9% on Si", "1.61: empty, 54% on Ge, 27% on Se, 18% on Si"], "r²SCAN+rVV10 with spin–orbit coupling": ["0.83 (×2): empty"]}, "nearest_atoms": ["Si 0.00 0.00 0.39", "Ge 1.79 1.03 1.68", "Ge -0.07 -1.07 -1.84", "Ge -1.96 1.43 1.10", "Se 1.44 1.81 -0.78", "Ge -1.94 -3.04 0.92", "Ge 1.71 -3.08 0.94", "Se -2.13 2.24 -1.28", "Se -3.85 -0.34 0.92", "Se 1.84 -2.72 -1.53", "Se 3.72 -0.51 1.09", "Se -2.03 -2.66 -1.54"], "next_states_found": [{"higher_by_eV": {"HSE06": 0.0}, "net_spin_μB": 0, "structure": "One Si lies 0.45 Å inwards and 0.11 Å sideways from a site of Se, with 3 Ge at 2.45 and 2.50 (×2) Å. The sheet bends by 0.4 Å across the cell."}, {"higher_by_eV": {"HSE06": 0.39}, "net_spin_μB": 2, "structure": "One Si lies 0.15 Å inwards and 0.27 Å sideways from a site of Se, with 3 Ge at 2.48 (×2) and 2.50 Å. The sheet bends by 0.2 Å across the cell."}]}, {"charge": -1, "method": "HSE06", "net_spin_μB": 1, "structure": "One Si lies 0.27 Å inwards and 0.27 Å sideways from a site of Se, with 3 Ge at 2.44 and 2.51 (×2) Å. The sheet bends by 0.3 Å across the cell.", "largest_moments_μB": ["Si 0.32", "Ge 0.21", "Ge 0.08", "Ge 0.06"], "Bader_charges_e": ["Si -0.22"], "one_electron_levels_in_the_gap_eV": {"HSE06": ["0.08: up, filled, 45% on Ge, 45% on Se, 11% on Si", "0.54: up, filled, 41% on Ge, 37% on Se, 23% on Si", "0.21: down, filled, 45% on Ge, 45% on Se, 10% on Si", "1.37: down, empty, 48% on Ge, 27% on Se, 26% on Si"], "r²SCAN+rVV10 with spin–orbit coupling": ["0.02: filled", "0.13: filled", "0.22: filled", "0.53: filled", "1.11: empty"]}, "charge_correction_eV": 0.58, "nearest_atoms": ["Si 0.00 0.00 0.74", "Ge 1.83 1.60 1.35", "Ge -1.83 1.61 1.33", "Ge 0.01 -0.46 -1.66", "Ge -1.69 -2.29 0.87", "Ge 1.78 -2.33 0.87", "Se 1.89 2.50 -1.04", "Se -1.88 2.51 -1.05", "Se -1.95 -2.12 -1.60", "Se 1.97 -2.11 -1.61", "Se -3.84 0.05 0.98", "Se 3.86 0.05 0.99"]}, {"charge": -2, "method": "HSE06", "net_spin_μB": 0, "structure": "One Si lies 0.58 Å inwards and 0.33 Å sideways from a site of Se, with 5 Ge at 2.45, 2.52 (×2) and 2.71 (×2) Å. Of the host's atoms, these have drawn apart: Ge–Se from 2.57 to 3.21 Å and Ge–Se from 2.57 to 3.22 Å. The sheet bends by 0.2 Å across the cell.", "Bader_charges_e": ["Si -0.24"], "one_electron_levels_in_the_gap_eV": {"HSE06": ["0.02: filled, 53% on Ge, 27% on Se, 19% on Si", "0.26: filled, 45% on Ge, 44% on Se, 11% on Si", "0.52: filled, 57% on Ge, 27% on Se, 16% on Si"], "r²SCAN+rVV10 with spin–orbit coupling": ["0.06 (×2): filled", "0.29 (×2): filled", "0.60 (×2): filled"]}, "charge_correction_eV": 2.33, "nearest_atoms": ["Si 0.00 0.00 0.49", "Ge 1.77 1.58 1.34", "Ge -1.77 1.58 1.34", "Ge 0.00 -0.38 -1.92", "Ge -1.58 -2.09 1.16", "Ge 1.59 -2.09 1.16", "Se -1.94 -2.06 -1.34", "Se 1.94 -2.06 -1.34", "Se 1.89 2.55 -1.01", "Se -1.90 2.55 -1.01", "Se 3.88 0.14 1.04", "Se -3.88 0.14 1.04"], "next_states_found": [{"higher_by_eV": {"HSE06": 0.11}, "net_spin_μB": 0, "structure": "One Si lies 0.25 Å outwards and 0.41 Å sideways from a site of Se, with 5 Ge at 2.48, 2.51 (×2) and 2.69 (×2) Å. Of the host's atoms, these have drawn apart: Ge–Se from 2.57 to 3.06 Å (×2)."}]}], "lowest_neutral_shapes_of_the_search": [{"method": "r²SCAN+rVV10, roughly, in the small cell", "above_the_lowest_eV": 0.0, "net_spin_μB": 0, "structure": "One Si lies 0.38 Å inwards and 0.09 Å sideways from a site of Se, with 3 Ge at 2.39 and 2.48 (×2) Å. The sheet bends by 0.2 Å across the cell."}, {"method": "r²SCAN+rVV10, roughly, in the small cell", "above_the_lowest_eV": 0.01, "net_spin_μB": 0, "structure": "One Si lies 0.61 Å inwards and 0.41 Å sideways from a site of Se, with 3 Ge at 2.42, 2.47 and 2.51 Å and 1 Se at 2.63 Å. The sheet bends by 0.2 Å across the cell."}, {"method": "r²SCAN+rVV10, roughly, in the small cell", "above_the_lowest_eV": 0.27, "net_spin_μB": 2, "structure": "One Si lies 0.06 Å inwards and 0.26 Å sideways from a site of Se, with 3 Ge at 2.45 and 2.49 (×2) Å."}, {"method": "r²SCAN+rVV10, roughly, in the small cell", "above_the_lowest_eV": 0.34, "net_spin_μB": 0, "structure": "One Si lies 0.24 Å inwards and 0.69 Å sideways from a site of Se, with 4 Ge at 2.53, 2.57, 2.61 and 2.72 Å and 1 Se at 2.55 Å. Around a taken site of Se, Ge–Ge has closed from 3.95 to 3.08 Å. The sheet bends by 0.2 Å across the cell."}], "the_same_neutral_atoms_as_another_defect": {"lower_by_eV": {"HSE06": 0.43, "r²SCAN+rVV10": 0.35}, "method": "HSE06", "net_spin_μB": 0, "structure": "One Ge lies 1.02 Å beyond the sheet's outer plane of atoms, in a hollow, with 1 Si at 2.48 Å, 1 Se at 2.51 Å and 1 Ge at 2.56 Å. One Si lies 0.68 Å inwards and 0.46 Å sideways from a site of Se, with 1 Se at 2.43 Å and 3 Ge at 2.48 (×2) and 2.54 Å. A site of Ge is empty, and around it Se–Se is 3.73 Å, against 3.79 Å in the perfect sheet. Those two sites are 2.57 Å apart. The sheet bends by 0.4 Å across the cell."}, "run_times": ["r²SCAN+rVV10 single point in our DFT code (48 atoms): 20 s on 4 vCPUs (AMD EPYC).", "r²SCAN+rVV10 rough relaxations of the search, up to eight in turn, in our DFT code, 18 runs (48 atoms): 87 to 1,918 s each on 4 vCPUs (AMD EPYC 9755).", "relaxations with a learned potential, and not DFT (48 atoms): 5 s on one shared H100.", "r²SCAN+rVV10 single point in our DFT code, 7 runs (100 atoms): 39 to 179 s each on 16 vCPUs (AMD EPYC, AMD EPYC 9755, Intel Xeon 6975P-C).", "r²SCAN+rVV10 relaxation in our DFT code, 18 runs (100 atoms): 147 to 985 s each on 16 vCPUs (AMD EPYC 9755, Intel Xeon 6975P-C).", "HSE06 single point in our DFT code (100 atoms): 10 s on one H200.", "HSE06 relaxation in our DFT code, 22 runs (100 atoms): 14 to 35 s each on one H100.", "r²SCAN+rVV10 search for a lower electronic state in our DFT code, 9 runs (100 atoms): 249 to 502 s each on 16 vCPUs (AMD EPYC 9755, Intel Xeon 6975P-C).", "HSE06 search for a lower electronic state in our DFT code, 8 runs (100 atoms): 31 to 68 s each on one H100.", "screened hybrid single point in our DFT code (100 atoms): 30 s on one H200.", "screened hybrid single point with a search for a lower electronic state in our DFT code, 5 runs (100 atoms): 45 to 101 s each on one H100.", "rev-vdW-DF2 single point in our DFT code (100 atoms): 35 s on 16 vCPUs (AMD EPYC).", "rev-vdW-DF2 relaxation with a search for a lower electronic state in our DFT code, 5 runs (100 atoms): 119 to 435 s each on 16 vCPUs (AMD EPYC 9755, Intel Xeon 6975P-C).", "r²SCAN+rVV10 spin–orbit single point in our DFT code (100 atoms): 13 s on one H200.", "r²SCAN+rVV10 spin–orbit single point with a search for a lower electronic state in our DFT code, 5 runs (100 atoms): 14 to 36 s each on one H100."]}